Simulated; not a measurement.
{"formula": "CaAu3Sn", "space_group": "P4/nmm", "property": "plasma frequency and Fermi velocity", "method": {"name": "r²SCAN", "program": "The DFT code and BoltzTraP2 26.3.1", "known_error": "In our tests on 28 metals, its plasma frequencies missed the measured ones by 13% in the median and were mostly too high, most of all in the magnets Fe and FeSn, at 1.7 and 2.6 times the measured."}, "notes": ["BoltzTraP2 interpolated the bands from 576 irreducible k-points. The sums over the Fermi surface are at 300 K, without spin–orbit coupling. The plasma frequency is Drude's, unscreened. All electrons are taken to have one mean free path λ, which isn't calculated. Correlations that make electrons heavier are left out."], "values": {"plasma_frequency_eV": 4.39, "rms_fermi_velocity_1e5_m_per_s": 6.34, "resistivity_times_mean_free_path_1e-16_ohm_m2": 17.6, "lowest_plasma_frequency_eV": 4.14, "highest_plasma_frequency_eV": 4.84, "resistivity_times_mean_free_path_along_best_axis_1e-16_ohm_m2": 14.4, "resistivity_times_mean_free_path_along_worst_axis_1e-16_ohm_m2": 19.8}, "structure": {"origin_choice": 2, "cell": {"a": 6.13, "c": 6.071}, "sites": [["Ca", "2a", 0.75, 0.25, 0], ["Au", "2c", 0.25, 0.25, 0.1973], ["Au", "4e", 0, 0, 0.5], ["Sn", "2c", 0.25, 0.25, 0.7673]], "relaxed_in": "r²SCAN", "starting_structure": "a guess, made by putting other elements into a structure that a learned potential had relaxed, and scaling its cell"}, "ground_state": {"method": "r²SCAN", "program": "dft", "energy_above_hull_meV_per_atom": 80, "magnetic_order": "none"}, "notes_on_the_results": {"notes": ["The plasma frequency is 4.14 eV in the ab plane and 4.84 along c, with a root mean square of 4.39. On their own k-mesh, these sums have 0.42 states per eV and atom at the Fermi level.", "The resistivity times λ is 19.8 × 10⁻¹⁶ Ω m² in the ab plane and 14.4 along c, with a harmonic mean of 17.6.", "The remaining notes are on the crystal's structure and ground state.", "Another structure of this formula, one from Alexandria in space group P2_1/c, lies 24 meV per atom below the crystal."]}, "run_times": {"this_property": ["r²SCAN single point with band energies (10 atoms, 200 k-points, bands at 45 k-points): 23 s on 4 vCPUs (Intel Xeon).", "r²SCAN single point with band energies, 6 runs (10 atoms, 200 k-points): from 11 s to 22 s (both of those: bands at 320 k-points) on 16 vCPUs, summing to 1.7 min.", "BoltzTraP2, band interpolation and Boltzmann transport, 4 runs (10 atoms): from 7 s (4 bands, 45 irreducible k-points) to 12 s (5 bands, 576 irreducible k-points) on 4 vCPUs (AMD EPYC), summing to 36 s.", "Together these used 31 vCPU-minutes."]}}